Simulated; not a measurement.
{"step": "AlI3* → AlI2* + I*", "covered_by": "iPr-amd*, 2 in the cell, or 1.2 a nm²", "abbreviations": {"iPr-amd": "N,N'-diisopropylacetamidinate, C8H17N2"}, "face": "NiAl(110)", "about": "Part of a network of reactions for the thermal atomic layer deposition of NiAl on itself. The slab was cut from the crystal at rev-vdW-DF2's lattice (a = 2.881 Å), and is 6.2 Å thick, with its lowest 50% of atoms held and Al and Ni outermost. In rev-vdW-DF2 it had the lowest surface energy of 8 endings of 5 low-index faces that aren't polar, each in its smallest cell, at chemical potentials midway between those of the film's equilibria with its two neighbouring solids. In rev-vdW-DF2's tests of this slab with Cl, CO and an adatom, a finer k-mesh than the energies' moved an energy of adsorption by up to 0.02 eV (1.2%), a wider cell (where the site was the same) by 0.01 eV (1.1%), and more held layers by 0.04 eV (2.9%), where the percentages are of those energies' mean size.", "method": "Plane-wave PAW DFT in our DFT code. rev-vdW-DF2 made the structures and vibrations, from starts that learned potentials proposed, and r²SCAN+rVV10, optB88-vdW and RPBE are single points on those structures. optB88-vdW is close kin to rev-vdW-DF2, so their agreement shows little. RPBE has no dispersion, so it binds large fragments too weakly, to the slab and to each other. A star marks what is adsorbed. Energies are electronic, with no zero-point energy unless they say so. PET-MAD ran with D3 dispersion. The slab is Al56Ni56, with its lowest 56 atoms held, in a cell of 1.64 nm² by 25 Å, with a dipole correction. Its k-mesh is 2×2 shifted for structures and 3×3 for energies, which are extrapolated from a Gaussian smearing of 0.2 eV. Each energy had a search for lower electronic states. rev-vdW-DF2's also tested for a magnet, and the other methods have spin only where it found one. In a bond or a structure the slab's atoms are marked (s) and the layer's (l), and z is from the slab's highest atom under the layer alone. Atoms count as bonded within 1.22 times the sum of their covalent radii plus 0.1 Å, and hollows of different stacking aren't told apart. Wavenumbers are with the slab held still, so by the reduced mass the stretch of a bond to one of its atoms is too low, by up to about half where that atom is much the lighter. The layer is held still too, so the stretch of a heavy atom's bond to one of its light atoms can be several times too low. The layer's copies are spectators, and whatever the equation names is added to them. Every structure has that same count, which stay whole on the slab but are arranged anew, and its energy is taken against the layer alone, as its own search arranged it, which needn't be the lowest way. What is added can squeeze the spectators into the rest of a small cell, which can cost more than on a wide face at this coverage. Only a metal atom that is added, bare or in a complex, may bond to spectators, and not if one of its ligands is their like. Any other bond to one counts as another species, and so as another step. Whether such a layer would form, or last at a process's temperature, isn't tested here. Each reactant and product is at its lowest found, in a cell of its own with the whole layer. But AlI3* was sought by landing the free molecule, so a lower form may lie behind a barrier. A path may pass through such a form, and the values still count from the given one.", "the_layer_alone_in_rev-vdW-DF2": {"copies_by_their_bonds": {"N to 1 Al (×2)": 2}}, "search": "The learned potential PET-MAD began 18 scans and 40 guesses with the bonds half made, tried tops in 64 further arrangements of the spectators, and refined the lowest. DFT tried 3 of its lowest paths, and a lower one may exist. Moves between sites, of the spectators too, are taken to be faster than the step.", "known_errors": ["Against 15 barriers of small molecules on Ru, Rh, Ir and NiAl, derived from measurements (three are those of functionals that match molecular beams, one of them RPBE), the mean absolute error was 0.41 eV (46% of the mean size) in rev-vdW-DF2, 0.50 (55%) in r²SCAN+rVV10, 0.35 (39%) in optB88-vdW and 0.16 (18%) in RPBE. On average rev-vdW-DF2 put the 7 from the gas 0.56 eV (77%) too low, the 5 splittings on the surface 0.29 eV (31%) too low and the 3 recombinations 0.28 eV (22%) too high. In rev-vdW-DF2, 29 differences between them of over 0.2 eV (0.87 on average) were 58% off, and 86% had the right sign. So rev-vdW-DF2 missed our pass mark (0.2 eV and 25%, with differences under 50% off and 85% right in sign). RPBE met it. Trends between faces are barely tested. No measured case had a halogen, a precursor or a large ligand, or was on Mo or a silicide.", "In all 26 whole reactions that were checked against tabulated enthalpies (of metal halides, carbonyls and RuO₄), all four methods put the way from the gaseous precursor to the film too far uphill, by a mean 1.6 to 1.9 eV a molecule (47% to 57% of the mean size). Their spread doesn't show this error, and how it's shared among the steps is unknown.", "That check is of clean faces. Among spectators only two values were checked, water's binding among O on Ru and CO's barrier to burning among O on Rh (with 0.44 of a layer, against the measured 0.5), and the mean absolute error was 0.18 eV (20% of the mean size) in rev-vdW-DF2, 0.33 (37%) in r²SCAN+rVV10, 0.18 (21%) in optB88-vdW and 0.27 (30%) in RPBE. These are too few for a pass.", "A lower arrangement may exist. A fragment that is no step's reactant has seldom had such a start.", "Of 161 random states and tops on covered faces, a search twice as long from another seed found one lower by over 0.1 eV for 29 (18%), by 1.12 eV at most, and only a higher one for 25. It found one for 1 of the 2 that had none.", "In 14 random cases with no spin in the narrower cells, VASP's r²SCAN+rVV10 gave the saddles' heights over their two ends within 0.008 eV of this program's on average (1.0% of their mean size), and 0.04 eV at worst."], "outcome": "In DFT a rough band between a minimum of the reactants and one of the products showed no saddle above both, so the top is the highest minimum on it.", "top_above_the_reactants_eV": {"covered": {"rev-vdW-DF2": -0.02, "r²SCAN+rVV10": 0.08, "optB88-vdW": -0.1, "RPBE": -0.36, "range": "0.44 eV, 314% of their mean size (0.18 eV without RPBE)"}, "clean": {"r²SCAN+rVV10": -0.22, "optB88-vdW": -0.05, "RPBE": -0.09}}, "top_above_the_free_molecule_eV": {"covered": {"rev-vdW-DF2": -1.9, "r²SCAN+rVV10": -2.2, "optB88-vdW": -1.92, "RPBE": 0.17, "range": "2.37 eV, 153% of their mean size (0.30 eV without RPBE)", "signs": "differ, but only by RPBE's"}, "clean": {"rev-vdW-DF2": -2.16, "r²SCAN+rVV10": -2.44, "optB88-vdW": -2.12, "RPBE": -0.92}}, "rise_of_the_top_from_the_clean_face_eV": {"r²SCAN+rVV10": 0.24, "optB88-vdW": 0.2, "RPBE": 1.09, "signs": "agree"}, "entrance": "PET-MAD pressed the molecule through the layer onto the slab and lifted it off in several ways, and DFT relaxed only the highest point of the lowest one or two, with the height of its centre held and springs that keep its bonds from stretching far, which can raise it. A point whose layer then moved by over 0.8 Å is passed over, so the easiest way in may be lower. It lay 5.8 Å from the slab, and at -0.31 eV against the free molecule in rev-vdW-DF2. So no clear barrier over the gas was seen, but the potential may hide one further in. The layer moved by up to 0.4 Å in that relaxation, so a point further in may lie higher.", "rates": {"about": "By transition-state theory, at kT/h over the highest in free energy of the top and the two sides, with no tunnelling, diffusion or count of equivalent paths. Where two fragments meet, a constant is per site, and is to be multiplied by both coverages. The adsorbate's atoms vibrate harmonically on a rigid slab, with imaginary modes and those under 50 cm⁻¹ raised to that, which understates the entropy of what is loosely bound. They leave out the layer's own vibrations and the entropy of its arrangements. The products apart have no energy here, so no rise to them is counted.", "°C": [200, 300, 400], "forward": {"rev-vdW-DF2_zero_point_change_to_the_top_eV": 0.0, "rev-vdW-DF2_prefactor_over_the_top_at_300_°C_per_s": "1.8e+13", "log10_rate_constant_per_s": {"rev-vdW-DF2": [13.0, 13.1, 13.1], "r²SCAN+rVV10": [12.3, 12.6, 12.7], "optB88-vdW": [13.0, 13.1, 13.1], "RPBE": [13.0, 13.1, 13.1], "range": [0.7, 0.5, 0.4], "range_without_RPBE": [0.7, 0.5, 0.4]}}, "from_the_gas": {"about": "Of an ideal gas that is trapped at every collision, and then either leaves or takes this step, on 15 sites a nm². It assumes a free way to where the path begins, which may be a ready hole in the layer, so the real chance may be orders of magnitude lower.", "collisions_per_site_and_s_at_10_Pa": [4000.0, 3600.0, 3400.0], "log10_chance_per_collision_if_the_way_in_is_free": {"rev-vdW-DF2": [0.0, 0.0, 0.0], "r²SCAN+rVV10": [0.0, 0.0, 0.0], "optB88-vdW": [0.0, 0.0, 0.0], "RPBE": [-10.5, -9.3, -8.3], "range": [10.5, 9.3, 8.3], "range_without_RPBE": [0.0, 0.0, 0.0]}}}, "in_rev-vdW-DF2": {"apart": {"AlI3*": "Al to 2 Al and 2 Ni; I to 2 Al and 2 Ni"}, "along_the_path": {"before": {"eV_against_the_top_on_the_structures_mesh": -0.05, "parting_Al1–I3_Å": 3.53, "bonded": "Al to 2 Al and 2 Ni; I to 2 Al and 2 Ni"}, "top": {"eV_against_the_top_on_the_structures_mesh": 0.0, "parting_Al1–I3_Å": 3.58, "bonded": "Al to 2 Al and 2 Ni; I to 2 Al and 2 Ni"}, "after": {"eV_against_the_top_on_the_structures_mesh": 0.0, "parting_Al1–I3_Å": 3.58, "bonded": "Al to 2 Al and 2 Ni; I to 2 Al and 2 Ni"}}, "at_the_top": {"bonds_to_the_slab_Å": {"Al1–Ni(s)": [2.29, 2.71], "Al1–Al(s)": [2.94, 2.98], "I3–Ni(s)": [2.67, 2.69], "I3–Al(s)": [2.89, 3.25]}, "own_bonds_Å": {"Al1–I2": 2.59, "Al1–I4": 2.59}, "bader_charge_e": -0.16, "bader_charges_e": {"Al1": 1.65, "I2": -0.7, "I3": -0.42, "I4": -0.7}, "work_function_eV": {"the_layer_alone": 3.48, "with_it": 3.97}, "wavenumbers_cm-1": "20 33 35 49 53 55 66 88 100 130 302 348", "to_the_nearest_spectators_Å": ["I4–H(l) 3.05", "I3–H(l) 3.16"], "structure_Å": "Al1 0.00 0.00 1.70; I2 1.05 -1.75 3.30; I3 2.74 2.30 1.86; I4 -1.34 1.57 3.27; Al(s) -0.73 2.11 -0.28; Al(s) 1.71 -1.35 -0.28; Ni(s) -0.69 -0.44 -0.43; Ni(s) 1.55 1.11 -0.23; Al(s) 1.62 3.82 -0.31; Al(s) 4.06 0.32 -0.36; Ni(s) 4.05 2.88 -0.39; H(l) 0.38 4.07 3.58; H(l) 5.58 2.73 3.18"}}, "notes": ["Some of the clean face's values are from a cell of another width.", "On the clean face, the Al–I distance is already 3.45 Å in the minimum before the saddle, which is past what counts as a bond. ", "Where a top lies below the reactants or the products, the barrier is only the rise to the higher of those.", "In RPBE the reactant lies above the free molecule at this structure, so barriers and rates from that state mean little there."], "doubts": ["Some of these results are doubtful; see the notes after them."], "notes_on_the_results": {"doubts": ["AlI3* is 0.22 eV higher in rev-vdW-DF2 in the lowest pose found with no bond past the usual limit.", "In rev-vdW-DF2 2 of 6 starts of AlI3* didn't stay as they were. The lowest of those became AlI2* + I*, 0.06 eV below the given state, which may be short-lived.", "On PET-MAD 15 of 56 starts of AlI3* broke up, so it may split where it reaches the slab, as most of those starts put it in a ready hole in the layer. Its state is only the lowest that stayed whole.", "On PET-MAD 35 of 112 starts of AlI3* on the clean face broke up, so it may split as it lands. Its state is only the lowest that stayed whole.", "Another path has a saddle in rev-vdW-DF2, at +0.48 eV from this top."]}, "run_times": ["a search for a fragment's layers with the learned potential PET-MAD (274 atoms): 4,321 s on 16 vCPUs (AMD EPYC).", "anneals by molecular dynamics, and relaxations with a learned potential, and not DFT (166 atoms): 145 s on one shared H100.", "relaxations with a learned potential, and not DFT (166 atoms): 3 s on one shared H100.", "rev-vdW-DF2 relaxation of a slab in our DFT code, 4 runs (166 atoms): 204 to 1,444 s each on 16 vCPUs (AMD EPYC, Intel Xeon).", "rev-vdW-DF2 single point on a slab in our DFT code, with a search for lower electronic states, 4 runs (166 to 170 atoms): 44 to 1,193 s each on 16 vCPUs (AMD EPYC, Intel Xeon).", "a search for a fragment's poses with the learned potential PET-MAD (116 atoms): 779 s on 16 vCPUs (AMD EPYC).", "a search for a step's saddles with the learned potential PET-MAD, 2 runs (116 to 170 atoms): 865 to 3,376 s each on 16 vCPUs (AMD EPYC, Intel Xeon).", "a search for a fragment's poses among spectators with the learned potential PET-MAD (170 atoms): 1,654 s on 16 vCPUs (AMD EPYC).", "rev-vdW-DF2 search for a saddle and its ends in our DFT code, with the learned potential PET-MAD choosing the steps (170 atoms): 5,700 s on 16 vCPUs (Intel Xeon).", "r²SCAN+rVV10 single point on a slab in our DFT code, with a search for lower electronic states, 2 runs (166 to 170 atoms): 268 to 416 s each on 16 vCPUs (AMD EPYC, Intel Xeon).", "optB88-vdW single point on a slab in our DFT code, with a search for lower electronic states, 2 runs (166 to 170 atoms): 57 to 145 s each on 16 vCPUs (AMD EPYC, Intel Xeon).", "RPBE single point on a slab in our DFT code, with a search for lower electronic states, 2 runs (166 to 170 atoms): 104 to 125 s each on 16 vCPUs (Intel Xeon).", "rev-vdW-DF2 force constants of an adsorbate by finite differences in our DFT code (170 atoms): 898 s on 16 vCPUs (Intel Xeon)."]}